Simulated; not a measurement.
{"film": "amorphous InGaZnO₄ (cooled at 270 K/ps)", "defect": "an oxygen vacancy", "method": "Plane-wave PAW DFT in VASP 6.6.1, with the potentials In_d, Ga_d_GW, Zn, O and H, at 450 eV, in a periodic amorphous cell of about 72 metal atoms, made self-consistent at the one k-point (¼, ¼, ¼). Each run begins with a rough one in PBEsol, which in a charged cell gives a BRMIX warning, as it starts from neutral atoms. Every run is a single point at a structure that r²SCAN relaxed in our DFT code, in a cell that a learned potential had quenched. A defect's structure is a minimum from a search about one site. It needn't be the lowest there, nor its charge the stable one. The cell has one defect for about 100 O, and a uniform background cancels any charge. Its O are matched to the perfect film's by the least movement, which also names any vacant site, and a distance from the defect is from the nearest of that site and its H. The O K edge is the absorption of X-rays by one O's 1s electron, in the dipole approximation, as the mean of three polarisations. The cell is made self-consistent, without spin, with a whole 1s electron or half of one taken from that O and from the cell, in the meta-GGA r²SCAN or LAK. With that density held, the empty levels are found at four special k-points. A line's energy is its level, plus the cost in total energy of the whole hole in the same functional, plus one constant for each method, which puts crystalline ZnO's highest peak at 537.6 eV, the median of seven published spectra, which span 1.1 eV. Lines are Gaussians, 1 eV wide at half height, and there are no vibrations or excitations of a second electron. Everything is for 528 to 548 eV. The edge is where the cross-section first reaches 0.25 Mb, the mean energy is weighted by it, and a peak is a maximum that stands out by 3% of the highest. An initial-state shift is the depth of r²SCAN's 1s level with no hole, less the mean in the perfect cell. For that, the levels of the half of the atoms that lie furthest from the defect are aligned with the perfect cell's. The O is the hydroxyl's, or at a vacancy the one within 4 Å whose level the vacancy changes most, up or down. It's compared with the O at the same site of the perfect film. A film's spectrum would be the mean over all its O. The initial-state shifts aren't corrected for the charged defect's periodic images or background. In, Ga and Zn count as bonded to O within 2.65, 2.35 and 2.5 Å, and to H within 2.45, 2.2 and 2.25, and H to O within 1.3.", "film's_making": "The film is modelled by 8 cubic, periodic and stoichiometric cells of 168 atoms, with no surface and no hydrogen of their own. A learned potential cooled each from a melt, at 270 K/ps from 1,900 to 700 K, at no pressure. r²SCAN relaxed the cells to zero pressure, though a cube keeps a shear stress of about 1 GPa, and aged them: it put a vacancy (neutral, and +2) or a proton at each O, or a hydride beside each metal atom, relaxed, undid that and relaxed again, and kept any form that was over 0.04 eV lower with no O–O or metal–metal bond. A wider search can still find lower ones. A sputtered or ALD film isn't made so, and its structure may differ.", "known_errors": "At three sites in r²SCAN with a whole hole, a 3×3×3 mesh in place of the four k-points changed the cross-section by 1% on average, and moved the edge and peaks by at most 0.1 eV, though a faint peak can come or go. No larger cell was tried, and no second code has repeated a spectrum.", "lab_check": "Six measured peaks of crystalline β-Ga₂O₃, In₂O₃ and Mg(OH)₂ were compared with our nearest ones. On the scale that we had fixed beforehand, from the highest peaks of ZnO and MgO, r²SCAN's with a whole hole were 1.0 eV off on average, or 30% of the peaks' spacing, which misses our bar of 15%. That matched different peaks of MgO, so after seeing the spectra we set the scale here on ZnO alone. On it the miss is 0.5 eV (15%) with a whole hole in either functional, which is no fresh test. Half a hole does as well on the oxides, but gives no separate first peak in the hydroxide. The heights weren't checked, and we found no measured spectrum of a film like these or of a defect.", "series": "O K edges: oxygen vacancies in amorphous InGaZnO₄ (cooled at 270 K/ps)", "cell": {"name": "cell 4, site 136", "atoms_with_no_defect": "In24 Ga24 Zn24 O96", "side_Å": 12.87, "film's_density_g/cm³": 5.75}, "charge": "+2", "metals_about_the_vacant_site_in_the_perfect_film": "InZn2", "atoms_within_4_Å_of_the_defect_or_described_below,_by_their_numbers_in_this_cell,_xyz_in_Å": "the vacant site: 0.00 0.00 0.00; Zn 63: -1.04 -1.53 -0.04; O 151: -0.70 -0.80 1.78; Zn 55: 0.70 0.32 2.14; In 18: -0.13 1.44 -1.92; O 166: 0.20 -2.16 -1.35; O 147: 1.92 1.35 -1.56; O 95: -2.09 0.84 -1.86; O 146: 1.94 1.65 1.68; O 127: 2.84 -1.31 -0.25; O 77: -2.96 -1.46 -0.07; Zn 53: 1.00 -1.26 -2.89; In 19: 3.22 0.80 0.10; O 130: -2.00 2.92 0.41; O 126: -0.09 0.20 -3.60; Ga 41: 1.37 -3.36 -0.51; O 159: 0.27 3.39 -1.41; O 145: -0.41 2.00 3.07; O 91: 1.65 -3.10 1.26; Zn 66: -0.69 -2.57 2.63; O 96: -1.18 -3.51 0.99; Ga 28: -2.01 2.48 2.21; O 141: -3.16 1.07 2.20", "about_this_form": ["The perfect film here is a lower form of the cell, to which the search for this defect led."], "O": "atom 95", "is": "the most changed O within 4 Å", "neighbours_(and_how_many_O_each_metal_has)": "Zn at 1.96 Å (4 O), Zn at 1.98 Å (4 O), In at 2.05 Å (4 O)", "from_the_defect_Å": 2.93, "in_the_perfect_film": "Zn at 1.92 Å (4 O), Zn at 1.95 Å (4 O), In at 2.16 Å (5 O), In at 2.60 Å (5 O)", "moved_from_there_Å": 0.23, "initial-state_shift_in_r²SCAN_eV": 0.16, "of_which_the_change_from_the_perfect_film_eV": 0.4, "absorption_in_the_perfect_film": {"cross-section_in_Mb_at_every_0.5_eV_from_528_eV": {"r²SCAN, whole hole": "0.00 0.00 0.00 0.00 0.01 0.04 0.11 0.28 0.52 0.72 0.88 0.97 0.88 0.74 0.66 0.59 0.63 0.71 0.82 0.84 0.73 0.60 0.50 0.47 0.48 0.48 0.46 0.45 0.46 0.44 0.39 0.38 0.38 0.37 0.41 0.43 0.42 0.40 0.38 0.37 0.36", "r²SCAN, half a hole": "0.00 0.00 0.00 0.01 0.02 0.07 0.17 0.33 0.53 0.70 0.88 1.01 0.94 0.83 0.75 0.70 0.71 0.82 1.00 1.01 0.87 0.71 0.64 0.63 0.63 0.59 0.58 0.59 0.57 0.49 0.46 0.44 0.43 0.48 0.52 0.51 0.48 0.45 0.43 0.42 0.40", "LAK, whole hole": "0.00 0.00 0.00 0.00 0.01 0.05 0.14 0.33 0.56 0.75 0.90 0.92 0.79 0.68 0.63 0.58 0.63 0.71 0.79 0.79 0.68 0.57 0.48 0.46 0.46 0.45 0.43 0.43 0.45 0.43 0.38 0.38 0.37 0.37 0.41 0.43 0.42 0.40 0.38 0.35 0.33"}, "peaks_in_eV_(and_Mb)": {"r²SCAN, whole hole": "533.5 (0.97), 537.3 (0.86), 545.5 (0.43)", "r²SCAN, half a hole": "533.5 (1.01), 537.2 (1.03), 545.1 (0.52)", "LAK, whole hole": "533.3 (0.93), 537.2 (0.81), 545.5 (0.43)"}, "edge_eV": {"r²SCAN, whole hole": 531.43, "r²SCAN, half a hole": 531.28, "LAK, whole hole": 531.32}, "mean_energy_eV": {"r²SCAN, whole hole": 538.49, "r²SCAN, half a hole": 538.64, "LAK, whole hole": 538.44}}, "absorption_with_the_defect": {"cross-section_in_Mb_at_every_0.5_eV_from_528_eV": {"r²SCAN, whole hole": "0.00 0.00 0.00 0.01 0.13 0.34 0.36 0.39 0.54 0.69 0.79 0.83 0.75 0.66 0.60 0.51 0.52 0.63 0.68 0.68 0.64 0.60 0.54 0.45 0.40 0.42 0.44 0.48 0.51 0.53 0.49 0.41 0.39 0.42 0.45 0.45 0.46 0.50 0.50 0.46 0.44", "r²SCAN, half a hole": "0.00 0.00 0.00 0.03 0.14 0.32 0.48 0.56 0.64 0.72 0.80 0.87 0.86 0.81 0.71 0.61 0.66 0.72 0.75 0.78 0.78 0.72 0.62 0.54 0.53 0.51 0.54 0.58 0.64 0.63 0.53 0.45 0.46 0.50 0.52 0.53 0.58 0.58 0.55 0.52 0.48", "LAK, whole hole": "0.00 0.00 0.00 0.04 0.22 0.35 0.31 0.42 0.60 0.71 0.77 0.76 0.66 0.60 0.56 0.50 0.54 0.65 0.66 0.64 0.60 0.56 0.52 0.44 0.40 0.41 0.42 0.46 0.50 0.51 0.47 0.40 0.39 0.43 0.45 0.45 0.47 0.50 0.48 0.44 0.41"}, "peaks_in_eV_(and_Mb)": {"r²SCAN, whole hole": "533.4 (0.83), 537.3 (0.68), 542.5 (0.53), 546.7 (0.51)", "r²SCAN, half a hole": "533.6 (0.88), 537.7 (0.79), 542.2 (0.65), 546.3 (0.59)", "LAK, whole hole": "530.5 (0.35), 533.2 (0.79), 536.8 (0.67), 542.4 (0.51), 546.6 (0.50)"}, "edge_eV": {"r²SCAN, whole hole": 530.27, "r²SCAN, half a hole": 530.31, "LAK, whole hole": 530.06}, "mean_energy_eV": {"r²SCAN, whole hole": 538.61, "r²SCAN, half a hole": 538.64, "LAK, whole hole": 538.55}}, "change_from_the_perfect_film_eV": {"edge": {"r²SCAN, whole hole": -1.16, "r²SCAN, half a hole": -0.98, "LAK, whole hole": -1.26}, "mean energy": {"r²SCAN, whole hole": 0.12, "r²SCAN, half a hole": 0.0, "LAK, whole hole": 0.11}}, "run_times": ["r²SCAN ground state, with core levels and field gradients, in VASP, 2 runs (167 to 168 atoms): 811 to 1,202 s each on 16 vCPUs (AMD EPYC, Intel Xeon).", "r²SCAN single point with a core hole, and its absorption at that density, in VASP, 2 runs (167 to 168 atoms): 1,851 to 2,528 s each on 16 vCPUs (AMD EPYC, Intel Xeon).", "r²SCAN single point with half a core hole, and its absorption at that density, in VASP, 2 runs (167 to 168 atoms): 2,687 to 2,780 s each on 16 vCPUs (AMD EPYC).", "LAK single point with a core hole, and its absorption at that density, in VASP, 2 runs (167 to 168 atoms): 2,178 to 2,255 s each on 16 vCPUs (AMD EPYC).", "LAK ground state, with core levels and field gradients, in VASP, 2 runs (167 to 168 atoms): 841 to 1,068 s each on 16 vCPUs (AMD EPYC, Intel Xeon)."]}